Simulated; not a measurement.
{"formula": "TlAgFeBr4", "space_group": "I-4", "property": "effective masses", "method": {"name": "r²SCAN+U+rVV10 without spin–orbit coupling or phonons, as the bare bands' conductivity masses, averaged over each edge's carriers at 300 K", "program": "The DFT code and BoltzTraP2 26.3.1"}, "notes": ["A carrier's mass is the harmonic mean over directions.", "The distance to the next band is the least at one k-point, among the states within 0.1 eV of the edge.", "A density-of-states mass is that of one band with both spins which would hold as many carriers.", "Spin–orbit coupling on its heavy atoms can change the masses markedly.", "The moments are held in their order, which a real crystal may have lost at 300 K. Another order, even of nearly the same energy, can halve or double a heavy mass.", "These masses can depend strongly on the U, and with the same U two codes differed by a quarter in one of our tests. Real carriers in such a crystal may hop as small polarons, which are left out.", "Coordinates of k are in the reciprocal axes of the conventional cell.", "The remaining notes are on the crystal's structure and ground state.", "In our tests on five chlorides and bromides, the gap in r²SCAN with a U was up to 1.5 eV too narrow.", "r²SCAN+U+rVV10 can choose the wrong magnetic order, or give one to a crystal that really has none."], "caution": "Some of these results are doubtful; see the notes after them.", "values": {"electron_mass_mₑ": 42, "electron_masses_by_direction_mₑ": {"in the ab plane": 42, "along c": 42}, "electron_density_of_states_mass_mₑ": 11, "effective_density_of_conduction_states_at_300_K_per_cm3": 8.6e+20, "conduction_bottom_at": "zone-boundary point k = (0, 0, 1)", "distance_to_the_next_conduction_band_of_its_spin_eV": 0.29, "distance_to_the_conduction_bottom_of_the_other_spin_eV": 1.11, "hole_mass_mₑ": 2.4, "hole_masses_by_direction_mₑ": {"in the ab plane": 2.1, "along c": 3.3}, "hole_density_of_states_mass_mₑ": 1.9, "effective_density_of_valence_states_at_300_K_per_cm3": 6.6e+19, "valence_top_at": "Γ", "distance_to_the_next_valence_band_of_its_spin_eV": 0.2, "distance_to_the_valence_top_of_the_other_spin_eV": 0.06}, "structure": {"cell": {"a": 7.531, "c": 8.103}, "sites": [["Tl", "2a", 0, 0, 0], ["Ag", "2b", 0, 0, 0.5], ["Fe", "2c", 0, 0.5, 0.25], ["Br", "8g", 0.1903, 0.2514, 0.3483]], "relaxed_in": "r²SCAN+U+rVV10 (U = 2.5 eV on Fe)", "starting_structure": "a calculated one from the Alexandria database"}, "ground_state": {"method": "r²SCAN+U+rVV10", "program": "dft", "energy_above_hull_meV_per_atom": 122, "magnetic_order": "ferromagnetic", "kind_of_order_is_decided_in_this_method": false}, "notes_on_the_results": {"notes": ["HSE06 puts the conduction bottom near k = (0, 0, 0.67), so the electrons' masses may differ from these.", "The remaining notes are on the crystal's structure and ground state.", "The crystal's relaxation moved far from the starting structure.", "The magnetic order is undecided, since the lowest states are too close to rank with confidence.", "The gap depends on the order: in r²SCAN+U+rVV10 and on the same k-points, another state, with opposed spins and no net moment, has a gap that is 0.10 eV wider."], "on_the_method": {"known_error": "We have no test on magnets or on bands as narrow as its electrons', whose masses depend strongly on the functional and the U, and whose real carriers often hop as small polarons."}}, "run_times": {"this_property": ["r²SCAN+U+rVV10 single point with band energies, 5 runs (7 atoms, 192 k-points, spin-polarised): from 7 s (bands at 36 k-points) to 1.7 min (bands at 320 k-points) on 16 vCPUs, summing to 4.0 min.", "BoltzTraP2, band interpolation and Boltzmann transport (7 atoms, 7 bands, 505 irreducible k-points): 9 s on 4 vCPUs (AMD EPYC).", "Together these used 65 vCPU-minutes."]}}